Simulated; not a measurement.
{"series": "on α-cristobalite SiO₂(101) with 4.9 single silanols per nm²: SiMe₃(OEt) binds at O–H and loses L as HL", "what_changes": "which ligand L reacts", "about": "These values are gathered from the members' own records, and the series may have further members that aren't given here. A pair of members is compared in the methods that have both. The methods disagree on it if two put it in opposite orders, each by more than any stated margin, and it's otherwise too close to tell if one is within that margin. Signs are counted likewise. A percentage is null where the mean size is within the margin. Agreement between methods doesn't show that they're right.", "quantities": [{"quantity": "the barrier from the lowest earlier minimum on the surface to the saddle, in eV", "methods_and_checks": ["Plane-wave PAW DFT on slabs in the DFT code, with no zero-point terms. A learned potential proposed the structures, r²SCAN+rVV10 converged them, and any other method is a single point on those. This sort of step missed our check against measurements. Against 4 measured apparent activation energies, of silanes with silica's OH and of water with Al–CH₃, with zero-point terms added, r²SCAN+rVV10 was off by 0.27 eV on average (31% of their mean size), and too low in 2. On the same structures the error was 0.26 eV (30%) in HSE06-D3(BJ), 0.28 eV (33%) in rev-vdW-DF2, 0.48 eV (56%) in RPBE. Of 5 differences over 0.3 eV between those cases, r²SCAN+rVV10 had the right sign in 3, and was off by 0.45 eV (55%) on average. One reference was measured in supercritical CO₂, and one is our slope through two measured rates. No barrier of a metal precursor, or on a nitride, was checked. As a rough test of energies, one molecule's ligand exchanges in r²SCAN+rVV10 released this share of a whole cycle's measured heat, which includes the film's condensation: 72% for Al₂O₃. RPBE has no dispersion term, so can put a state that dispersion binds, as it does a large adsorbed molecule, far too high. The methods' agreement is therefore also counted without it. A value “on a cluster” is a hybrid's on the slab, corrected to the named method on a cluster that is cut from it, and so isn't independent of that hybrid's."], "members": [{"member": "Me", "r²SCAN+rVV10": 1.95, "CCSD(T) on a cluster": 2.16, "HSE06-D3(BJ)": 2.07, "rev-vdW-DF2": 1.94, "RPBE": 2.14, "ωB97M-V": 2.1}, {"member": "OEt", "r²SCAN+rVV10": 1.27, "CCSD(T) on a cluster": 1.3, "HSE06-D3(BJ)": 1.35, "rev-vdW-DF2": 1.27, "RPBE": 1.54, "ωB97M-V": 1.24}], "agreement": {"margin": 0.03, "all methods but CCSD(T) on a cluster and RPBE": {"on_each_member's_sign": {"agree": 2, "disagree": 0}, "on_each_pair's_order": {"agree": 1, "disagree": 0}}, "all methods": {"on_each_member's_sign": {"agree": 2, "disagree": 0}, "on_each_pair's_order": {"agree": 1, "disagree": 0}}, "HSE06-D3(BJ) against r²SCAN+rVV10": {"on_each_member's_sign": {"agree": 2, "disagree": 0}, "on_each_pair's_order": {"agree": 1, "disagree": 0}, "mean_difference": 0.1, "mean_absolute_difference_as_percent_of_the_mean_size": 6.2, "mean_absolute_difference_in_changes_between_members_as_percent_of_their_mean_size": 5.9}, "rev-vdW-DF2 against r²SCAN+rVV10": {"on_each_member's_sign": {"agree": 2, "disagree": 0}, "on_each_pair's_order": {"agree": 1, "disagree": 0}, "mean_difference": -0.005, "mean_absolute_difference_as_percent_of_the_mean_size": 0.3, "mean_absolute_difference_in_changes_between_members_as_percent_of_their_mean_size": 1.5}, "ωB97M-V against r²SCAN+rVV10": {"on_each_member's_sign": {"agree": 2, "disagree": 0}, "on_each_pair's_order": {"agree": 1, "disagree": 0}, "mean_difference": 0.06, "mean_absolute_difference_as_percent_of_the_mean_size": 5.6, "mean_absolute_difference_in_changes_between_members_as_percent_of_their_mean_size": 26.5}, "CCSD(T) on a cluster against r²SCAN+rVV10": {"on_each_member's_sign": {"agree": 2, "disagree": 0}, "on_each_pair's_order": {"agree": 1, "disagree": 0}, "mean_difference": 0.12, "mean_absolute_difference_as_percent_of_the_mean_size": 7.5, "mean_absolute_difference_in_changes_between_members_as_percent_of_their_mean_size": 26.5}, "RPBE against r²SCAN+rVV10": {"on_each_member's_sign": {"agree": 2, "disagree": 0}, "on_each_pair's_order": {"agree": 1, "disagree": 0}, "mean_difference": 0.23, "mean_absolute_difference_as_percent_of_the_mean_size": 14.3, "mean_absolute_difference_in_changes_between_members_as_percent_of_their_mean_size": 11.8}}}, {"quantity": "the largest rise on the whole way from the reactants to the products, any desorption included, in eV", "methods_and_checks": ["Plane-wave PAW DFT on slabs in the DFT code, with no zero-point terms. A learned potential proposed the structures, r²SCAN+rVV10 converged them, and any other method is a single point on those. This sort of step missed our check against measurements. Against 4 measured apparent activation energies, of silanes with silica's OH and of water with Al–CH₃, with zero-point terms added, r²SCAN+rVV10 was off by 0.27 eV on average (31% of their mean size), and too low in 2. On the same structures the error was 0.26 eV (30%) in HSE06-D3(BJ), 0.28 eV (33%) in rev-vdW-DF2, 0.48 eV (56%) in RPBE. Of 5 differences over 0.3 eV between those cases, r²SCAN+rVV10 had the right sign in 3, and was off by 0.45 eV (55%) on average. One reference was measured in supercritical CO₂, and one is our slope through two measured rates. No barrier of a metal precursor, or on a nitride, was checked. As a rough test of energies, one molecule's ligand exchanges in r²SCAN+rVV10 released this share of a whole cycle's measured heat, which includes the film's condensation: 72% for Al₂O₃. RPBE has no dispersion term, so can put a state that dispersion binds, as it does a large adsorbed molecule, far too high. The methods' agreement is therefore also counted without it. A value “on a cluster” is a hybrid's on the slab, corrected to the named method on a cluster that is cut from it, and so isn't independent of that hybrid's."], "members": [{"member": "Me", "r²SCAN+rVV10": 1.95, "CCSD(T) on a cluster": 2.16, "HSE06-D3(BJ)": 2.07, "rev-vdW-DF2": 1.94, "RPBE": 2.17, "ωB97M-V": 2.1}, {"member": "OEt", "r²SCAN+rVV10": 1.27, "CCSD(T) on a cluster": 1.3, "HSE06-D3(BJ)": 1.35, "rev-vdW-DF2": 1.27, "RPBE": 1.58, "ωB97M-V": 1.24}], "agreement": {"margin": 0.03, "all methods but CCSD(T) on a cluster and RPBE": {"on_each_member's_sign": {"agree": 2, "disagree": 0}, "on_each_pair's_order": {"agree": 1, "disagree": 0}}, "all methods": {"on_each_member's_sign": {"agree": 2, "disagree": 0}, "on_each_pair's_order": {"agree": 1, "disagree": 0}}, "HSE06-D3(BJ) against r²SCAN+rVV10": {"on_each_member's_sign": {"agree": 2, "disagree": 0}, "on_each_pair's_order": {"agree": 1, "disagree": 0}, "mean_difference": 0.1, "mean_absolute_difference_as_percent_of_the_mean_size": 6.2, "mean_absolute_difference_in_changes_between_members_as_percent_of_their_mean_size": 5.9}, "rev-vdW-DF2 against r²SCAN+rVV10": {"on_each_member's_sign": {"agree": 2, "disagree": 0}, "on_each_pair's_order": {"agree": 1, "disagree": 0}, "mean_difference": -0.005, "mean_absolute_difference_as_percent_of_the_mean_size": 0.3, "mean_absolute_difference_in_changes_between_members_as_percent_of_their_mean_size": 1.5}, "ωB97M-V against r²SCAN+rVV10": {"on_each_member's_sign": {"agree": 2, "disagree": 0}, "on_each_pair's_order": {"agree": 1, "disagree": 0}, "mean_difference": 0.06, "mean_absolute_difference_as_percent_of_the_mean_size": 5.6, "mean_absolute_difference_in_changes_between_members_as_percent_of_their_mean_size": 26.5}, "CCSD(T) on a cluster against r²SCAN+rVV10": {"on_each_member's_sign": {"agree": 2, "disagree": 0}, "on_each_pair's_order": {"agree": 1, "disagree": 0}, "mean_difference": 0.12, "mean_absolute_difference_as_percent_of_the_mean_size": 7.5, "mean_absolute_difference_in_changes_between_members_as_percent_of_their_mean_size": 26.5}, "RPBE against r²SCAN+rVV10": {"on_each_member's_sign": {"agree": 2, "disagree": 0}, "on_each_pair's_order": {"agree": 1, "disagree": 0}, "mean_difference": 0.265, "mean_absolute_difference_as_percent_of_the_mean_size": 16.5, "mean_absolute_difference_in_changes_between_members_as_percent_of_their_mean_size": 13.2}}}, {"quantity": "the saddle's energy from the gas, in eV", "methods_and_checks": ["Plane-wave PAW DFT on slabs in the DFT code, with no zero-point terms. A learned potential proposed the structures, r²SCAN+rVV10 converged them, and any other method is a single point on those. This sort of step missed our check against measurements. Against 4 measured apparent activation energies, of silanes with silica's OH and of water with Al–CH₃, with zero-point terms added, r²SCAN+rVV10 was off by 0.27 eV on average (31% of their mean size), and too low in 2. On the same structures the error was 0.26 eV (30%) in HSE06-D3(BJ), 0.28 eV (33%) in rev-vdW-DF2, 0.48 eV (56%) in RPBE. Of 5 differences over 0.3 eV between those cases, r²SCAN+rVV10 had the right sign in 3, and was off by 0.45 eV (55%) on average. One reference was measured in supercritical CO₂, and one is our slope through two measured rates. No barrier of a metal precursor, or on a nitride, was checked. As a rough test of energies, one molecule's ligand exchanges in r²SCAN+rVV10 released this share of a whole cycle's measured heat, which includes the film's condensation: 72% for Al₂O₃. RPBE has no dispersion term, so can put a state that dispersion binds, as it does a large adsorbed molecule, far too high. The methods' agreement is therefore also counted without it. A value “on a cluster” is a hybrid's on the slab, corrected to the named method on a cluster that is cut from it, and so isn't independent of that hybrid's."], "members": [{"member": "Me", "r²SCAN+rVV10": 1.08, "CCSD(T) on a cluster": 1.29, "HSE06-D3(BJ)": 1.14, "rev-vdW-DF2": 1.12, "RPBE": 2.17, "ωB97M-V": 1.23}, {"member": "OEt", "r²SCAN+rVV10": 0.4, "CCSD(T) on a cluster": 0.42, "HSE06-D3(BJ)": 0.42, "rev-vdW-DF2": 0.45, "RPBE": 1.58, "ωB97M-V": 0.37}], "agreement": {"margin": 0.03, "all methods but CCSD(T) on a cluster and RPBE": {"on_each_member's_sign": {"agree": 2, "disagree": 0}, "on_each_pair's_order": {"agree": 1, "disagree": 0}}, "all methods": {"on_each_member's_sign": {"agree": 2, "disagree": 0}, "on_each_pair's_order": {"agree": 1, "disagree": 0}}, "HSE06-D3(BJ) against r²SCAN+rVV10": {"on_each_member's_sign": {"agree": 2, "disagree": 0}, "on_each_pair's_order": {"agree": 1, "disagree": 0}, "mean_difference": 0.04, "mean_absolute_difference_as_percent_of_the_mean_size": 5.4, "mean_absolute_difference_in_changes_between_members_as_percent_of_their_mean_size": 5.9}, "rev-vdW-DF2 against r²SCAN+rVV10": {"on_each_member's_sign": {"agree": 2, "disagree": 0}, "on_each_pair's_order": {"agree": 1, "disagree": 0}, "mean_difference": 0.045, "mean_absolute_difference_as_percent_of_the_mean_size": 6.1, "mean_absolute_difference_in_changes_between_members_as_percent_of_their_mean_size": 1.5}, "ωB97M-V against r²SCAN+rVV10": {"on_each_member's_sign": {"agree": 2, "disagree": 0}, "on_each_pair's_order": {"agree": 1, "disagree": 0}, "mean_difference": 0.06, "mean_absolute_difference_as_percent_of_the_mean_size": 12.2, "mean_absolute_difference_in_changes_between_members_as_percent_of_their_mean_size": 26.5}, "CCSD(T) on a cluster against r²SCAN+rVV10": {"on_each_member's_sign": {"agree": 2, "disagree": 0}, "on_each_pair's_order": {"agree": 1, "disagree": 0}, "mean_difference": 0.115, "mean_absolute_difference_as_percent_of_the_mean_size": 15.5, "mean_absolute_difference_in_changes_between_members_as_percent_of_their_mean_size": 27.9}, "RPBE against r²SCAN+rVV10": {"on_each_member's_sign": {"agree": 2, "disagree": 0}, "on_each_pair's_order": {"agree": 1, "disagree": 0}, "mean_difference": 1.14, "mean_absolute_difference_as_percent_of_the_mean_size": 153.4, "mean_absolute_difference_in_changes_between_members_as_percent_of_their_mean_size": 13.2}}}, {"quantity": "the adsorption energy, in eV", "methods_and_checks": ["Plane-wave PAW DFT on slabs in the DFT code, with no zero-point terms. A learned potential proposed the structures, r²SCAN+rVV10 converged them, and any other method is a single point on those. This sort of step missed our check against measurements. Against 4 measured apparent activation energies, of silanes with silica's OH and of water with Al–CH₃, with zero-point terms added, r²SCAN+rVV10 was off by 0.27 eV on average (31% of their mean size), and too low in 2. On the same structures the error was 0.26 eV (30%) in HSE06-D3(BJ), 0.28 eV (33%) in rev-vdW-DF2, 0.48 eV (56%) in RPBE. Of 5 differences over 0.3 eV between those cases, r²SCAN+rVV10 had the right sign in 3, and was off by 0.45 eV (55%) on average. One reference was measured in supercritical CO₂, and one is our slope through two measured rates. No barrier of a metal precursor, or on a nitride, was checked. As a rough test of energies, one molecule's ligand exchanges in r²SCAN+rVV10 released this share of a whole cycle's measured heat, which includes the film's condensation: 72% for Al₂O₃. RPBE has no dispersion term, so can put a state that dispersion binds, as it does a large adsorbed molecule, far too high. The methods' agreement is therefore also counted without it. A value “on a cluster” is a hybrid's on the slab, corrected to the named method on a cluster that is cut from it, and so isn't independent of that hybrid's."], "members": [{"member": "Me", "r²SCAN+rVV10": -0.87, "CCSD(T) on a cluster": -0.87, "HSE06-D3(BJ)": -0.93, "rev-vdW-DF2": -0.82, "RPBE": 0.03, "ωB97M-V": -0.87}, {"member": "OEt", "r²SCAN+rVV10": -0.87, "CCSD(T) on a cluster": -0.88, "HSE06-D3(BJ)": -0.93, "rev-vdW-DF2": -0.82, "RPBE": 0.04, "ωB97M-V": -0.87}], "agreement": {"margin": 0.03, "all methods but CCSD(T) on a cluster and RPBE": {"on_each_member's_sign": {"agree": 2, "disagree": 0}, "on_each_pair's_order": {"agree": 0, "disagree": 0, "too_close_to_tell": 1}}, "all methods": {"on_each_member's_sign": {"agree": 0, "disagree": 1, "too_close_to_tell": 1}, "on_each_pair's_order": {"agree": 0, "disagree": 0, "too_close_to_tell": 1}}, "HSE06-D3(BJ) against r²SCAN+rVV10": {"on_each_member's_sign": {"agree": 2, "disagree": 0}, "on_each_pair's_order": {"agree": 0, "disagree": 0, "too_close_to_tell": 1}, "mean_difference": -0.06, "mean_absolute_difference_as_percent_of_the_mean_size": 6.9, "mean_absolute_difference_in_changes_between_members_as_percent_of_their_mean_size": null}, "rev-vdW-DF2 against r²SCAN+rVV10": {"on_each_member's_sign": {"agree": 2, "disagree": 0}, "on_each_pair's_order": {"agree": 0, "disagree": 0, "too_close_to_tell": 1}, "mean_difference": 0.05, "mean_absolute_difference_as_percent_of_the_mean_size": 5.7, "mean_absolute_difference_in_changes_between_members_as_percent_of_their_mean_size": null}, "ωB97M-V against r²SCAN+rVV10": {"on_each_member's_sign": {"agree": 2, "disagree": 0}, "on_each_pair's_order": {"agree": 0, "disagree": 0, "too_close_to_tell": 1}, "mean_difference": 0.0, "mean_absolute_difference_as_percent_of_the_mean_size": 0.0, "mean_absolute_difference_in_changes_between_members_as_percent_of_their_mean_size": null}, "CCSD(T) on a cluster against r²SCAN+rVV10": {"on_each_member's_sign": {"agree": 2, "disagree": 0}, "on_each_pair's_order": {"agree": 0, "disagree": 0, "too_close_to_tell": 1}, "mean_difference": -0.005, "mean_absolute_difference_as_percent_of_the_mean_size": 0.6, "mean_absolute_difference_in_changes_between_members_as_percent_of_their_mean_size": null}, "RPBE against r²SCAN+rVV10": {"on_each_member's_sign": {"agree": 0, "disagree": 1, "too_close_to_tell": 1}, "on_each_pair's_order": {"agree": 0, "disagree": 0, "too_close_to_tell": 1}, "mean_difference": 0.905, "mean_absolute_difference_as_percent_of_the_mean_size": 104.0, "mean_absolute_difference_in_changes_between_members_as_percent_of_their_mean_size": null}}}, {"quantity": "the reaction energy, in eV", "methods_and_checks": ["Plane-wave PAW DFT on slabs in the DFT code, with no zero-point terms. A learned potential proposed the structures, r²SCAN+rVV10 converged them, and any other method is a single point on those. This sort of step missed our check against measurements. Against 4 measured apparent activation energies, of silanes with silica's OH and of water with Al–CH₃, with zero-point terms added, r²SCAN+rVV10 was off by 0.27 eV on average (31% of their mean size), and too low in 2. On the same structures the error was 0.26 eV (30%) in HSE06-D3(BJ), 0.28 eV (33%) in rev-vdW-DF2, 0.48 eV (56%) in RPBE. Of 5 differences over 0.3 eV between those cases, r²SCAN+rVV10 had the right sign in 3, and was off by 0.45 eV (55%) on average. One reference was measured in supercritical CO₂, and one is our slope through two measured rates. No barrier of a metal precursor, or on a nitride, was checked. As a rough test of energies, one molecule's ligand exchanges in r²SCAN+rVV10 released this share of a whole cycle's measured heat, which includes the film's condensation: 72% for Al₂O₃. RPBE has no dispersion term, so can put a state that dispersion binds, as it does a large adsorbed molecule, far too high. The methods' agreement is therefore also counted without it. A value “on a cluster” is a hybrid's on the slab, corrected to the named method on a cluster that is cut from it, and so isn't independent of that hybrid's."], "members": [{"member": "Me", "r²SCAN+rVV10": -1.99, "CCSD(T) on a cluster": -2.01, "HSE06-D3(BJ)": -1.98, "rev-vdW-DF2": -1.85, "RPBE": -1.2, "ωB97M-V": -1.97}, {"member": "OEt", "r²SCAN+rVV10": -0.43, "CCSD(T) on a cluster": -0.47, "HSE06-D3(BJ)": -0.56, "rev-vdW-DF2": -0.39, "RPBE": -0.04, "ωB97M-V": -0.47}], "agreement": {"margin": 0.03, "all methods but CCSD(T) on a cluster and RPBE": {"on_each_member's_sign": {"agree": 2, "disagree": 0}, "on_each_pair's_order": {"agree": 1, "disagree": 0}}, "all methods": {"on_each_member's_sign": {"agree": 2, "disagree": 0}, "on_each_pair's_order": {"agree": 1, "disagree": 0}}, "HSE06-D3(BJ) against r²SCAN+rVV10": {"on_each_member's_sign": {"agree": 2, "disagree": 0}, "on_each_pair's_order": {"agree": 1, "disagree": 0}, "mean_difference": -0.06, "mean_absolute_difference_as_percent_of_the_mean_size": 5.8, "mean_absolute_difference_in_changes_between_members_as_percent_of_their_mean_size": 9.0}, "rev-vdW-DF2 against r²SCAN+rVV10": {"on_each_member's_sign": {"agree": 2, "disagree": 0}, "on_each_pair's_order": {"agree": 1, "disagree": 0}, "mean_difference": 0.09, "mean_absolute_difference_as_percent_of_the_mean_size": 7.4, "mean_absolute_difference_in_changes_between_members_as_percent_of_their_mean_size": 6.4}, "ωB97M-V against r²SCAN+rVV10": {"on_each_member's_sign": {"agree": 2, "disagree": 0}, "on_each_pair's_order": {"agree": 1, "disagree": 0}, "mean_difference": -0.01, "mean_absolute_difference_as_percent_of_the_mean_size": 2.5, "mean_absolute_difference_in_changes_between_members_as_percent_of_their_mean_size": 3.8}, "CCSD(T) on a cluster against r²SCAN+rVV10": {"on_each_member's_sign": {"agree": 2, "disagree": 0}, "on_each_pair's_order": {"agree": 1, "disagree": 0}, "mean_difference": -0.03, "mean_absolute_difference_as_percent_of_the_mean_size": 2.5, "mean_absolute_difference_in_changes_between_members_as_percent_of_their_mean_size": 1.3}, "RPBE against r²SCAN+rVV10": {"on_each_member's_sign": {"agree": 2, "disagree": 0}, "on_each_pair's_order": {"agree": 1, "disagree": 0}, "mean_difference": 0.59, "mean_absolute_difference_as_percent_of_the_mean_size": 48.8, "mean_absolute_difference_in_changes_between_members_as_percent_of_their_mean_size": 25.6}}}]}